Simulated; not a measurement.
{"formula": "HfO2", "space_group": "P2_1/c", "property": "point defect", "of": {"defect": "F on O's site", "site": ["O", "4e", 0.4302, 0.1667, 0.6556]}, "method": {"name": "DD-RSH-CAM supercell at one k-point, with the atoms relaxed from where r²SCAN left them after a search in PBEsol, and corrected for its size, with r²SCAN's changes of energy in a larger supercell of 144 atoms", "program": "VASP 6.6.1, with our DFT code for the band gap and the permittivities, and pydefect 0.10.1 for the correction", "known_error": "Seventeen donors' levels were 0.19 eV from measured ones on average, but the six deeper than 0.1 eV were 0.4 off and the worst 1.7; those tests had no larger supercell and no relaxation in the hybrid."}, "notes": ["Only the nearest neighbours are listed, so longer bonds may be left out. An element's sites are numbered in the order in which the structure lists them.", "The remaining notes are on the crystal's structure and ground state.", "The gap in r²SCAN is typically 20 to 30% too narrow, by our tests."], "caution": "Some of these results are doubtful; see the notes after them.", "structure": {"cell": {"a": 5.115, "b": 5.181, "c": 5.296, "beta": 99.48}, "sites": [["Hf", "4e", 0.2238, 0.0419, 0.2918], ["O", "4e", 0.0519, 0.7424, 0.5216], ["O", "4e", 0.4302, 0.1667, 0.6556]], "relaxed_in": "r²SCAN", "starting_structure": "a measured one from the Crystallography Open Database"}, "values": {"host_band_gap_eV": 6.87, "stable_charges": [1, 0, -1], "transition_levels": [{"charges": "+1/0", "above_valence_band_eV": 6.2, "below_conduction_band_eV": 0.66}, {"charges": "0/-1", "above_valence_band_eV": 6.34, "below_conduction_band_eV": 0.53}], "capture_of_a_carrier": {"charge_before": 0, "captures": "hole", "zero_phonon_line_eV": 6.2, "relaxation_energy_eV": 1.07, "mean_phonon_energy_meV": 65, "huang_rhys_factor": 16.4, "classical_barrier_to_nonradiative_capture_eV": 6.15, "emission_peak_if_radiative_eV": 5.13, "emission_width_at_300_K_eV": 0.67}}, "ground_state": {"method": "r²SCAN", "program": "our DFT code", "energy_above_hull_meV_per_atom": 0, "magnetic_order": "none"}, "notes_on_the_results": {"notes": ["Charges from +1 to −1 were calculated, in a supercell of 72 atoms whose images lie 9.5 Å apart. There, at one mean-value k-point, away from Γ, VASP relaxed 39 defect structures with PBEsol, and then, with r²SCAN, the best at each charge that the defect held. A relaxation stops, often at its first step in the second functional, once it is predicted to gain under 4 meV more in the first or 8 meV in the second, and that gain is counted. One that runs out of steps may have up to 50 meV left. The size correction (after Kumagai and Oba) uses a static permittivity of 15 to 20 by axis. Each of two sites of O had its own search through the charges. The numbers here are for the site O2, on which the defect costs least in r²SCAN, to within 0.05 eV, at a charge of 0.", "VASP then relaxed the perfect cell and four of the defect's structures in DD-RSH-CAM, on the same lattice. The perfect cell's atoms moved by up to 0.05 Å, which gained 0.12 eV, and the defect's structures were given the same moves beforehand. The valence-band top is the perfect cell's highest level, moved by r²SCAN's step from its k-point to the true top. The gap of 6.87 eV is DD-RSH-CAM's by our DFT code on r²SCAN's structure, plus the 0.10 eV by which relaxing widened it at the cell's k-point. These values leave out spin–orbit coupling, which hardly changes the ground state's gap. DD-RSH-CAM's share of exact exchange falls from 100% at short range to 22% at long range, which is the inverse of the crystal's electronic permittivity, and is half way between at 0.3 Å. Where a band edge is made of d levels whose shell isn't full, DD-RSH-CAM's gap can be far too wide: by 1 to 3 eV in the monoxides from MnO to NiO (Liu et al., 2020, J. Phys.: Condens. Matter 32, 015502). In our tests it is 0.7 eV too wide in TiO₂, whose shell is empty, and in LiCoO₂, whose cobalt has no moment, it is 6.5 eV where HSE06 gives 4.2.", "With r²SCAN, VASP also relaxed the states that are stable or nearly so in a larger supercell, of 144 atoms whose images lie 12.4 Å apart, and corrected them likewise. That changed their energies by 0.00 eV at +1, 0.00 eV at 0 and −0.01 eV at −1. DD-RSH-CAM wasn't run in that cell, and its energies at those charges are given the same changes.", "As the Fermi level rises through the gap, the defect's charge goes from +1 to 0, then −1. (+1/0) lies 6.20 eV above the valence-band top and 0.66 eV below the conduction-band bottom. (0/−1) lies 6.34 eV above the valence-band top and 0.53 eV below the conduction-band bottom.", "Counting from the valence-band top, the study from r²SCAN's energies, in HSE06's gap of 5.7 eV, has (+1/0) at 5.24 eV; (0/−1) unsettled at 5.57 eV. That puts (+1/0) 0.45 eV below HSE06's conduction-band bottom. That study's energy at a charge of 0 isn't plain r²SCAN's, whose self-interaction tends to spread a carrier. The trapped electron's energy is taken from its orbital, as calculated in the same structure without that carrier. Not all of that study's levels are settled.", "At a charge of +1, it has 3 Hf at 2.15 to 2.27 Å and 2 O at 2.47 to 2.53 Å, where O had 3 Hf at 2.04 to 2.12 Å and 2 O at 2.52 to 2.55 Å. At a charge of 0, with one unpaired electron and 63% of the atoms' spin on two Hf, it has 3 Hf at 2.18 to 2.25 Å and 2 O at 2.47 to 2.52 Å, where O had 3 Hf at 2.04 to 2.12 Å and 2 O at 2.52 to 2.55 Å. At a charge of −1, it has 3 Hf at 2.11 to 2.29 Å and 1 O at 2.46 Å, where O had 3 Hf at 2.04 to 2.12 Å and 1 O at 2.55 Å.", "The defect's own relaxation in DD-RSH-CAM gained 0.01 eV at +1, 0.02 eV at 0 and 0.06 eV at −1. With self-interaction taken out, the study in r²SCAN traps an electron 0.45 eV from the conduction-band bottom, at a charge of 0. Methods can differ by half an eV or more on such a carrier, even on one structure.", "At a charge of 0 the defect can capture a hole from the valence-band top, which frees 6.20 eV. The atoms then move, by 2.3 amu^½ Å in mass-weighted distance, and give 1.07 eV to phonons, so the emission peaks at 5.13 eV. Of that relaxation, 0.30 eV is the correction for the cell's size, mostly for the ions' polarisation beyond it. The motion and its forces are only those within the cell. By the forces that set off that motion, the phonons' mean energy is 65 meV, and so the Huang–Rhys factor is 16. That makes the band 0.62 eV wide at half its height in the cold, and 0.67 eV at 300 K. The two states' parabolas cross 6.1 eV up, which is the classical barrier to capture without light. Any error in DD-RSH-CAM's gap passes into these energies. Stiff modes rule the phonons' mean energy, so the Huang–Rhys factor is a lower bound. This hybrid's light wasn't checked against measurement.", "The levels on the other site are only for information, and are from r²SCAN's energies in the first supercell, counted from HSE06's valence-band top. On O1 it costs 0.48 eV more in mid-gap, and has (+1/−1) at 5.31 eV; (−1/−2) at 5.36 eV; (−2/−3) at 5.66 eV.", "The charge 0 is stable by only 0.07 eV, which is within this method's error, so it may not be stable at all."]}, "run_times": {"this_property": ["Our DFT code, r²SCAN DFPT permittivity and Born charges with their ground state (12 atoms, 72 k-points, further k-points of its own for the field's response): 16 s on 4 vCPUs (AMD EPYC 9R45).", "Our DFT code, RPA@r²SCAN dielectric matrix at one q-point with its ground state (12 atoms, 4 k-points, 1,243 empty bands, 150 eV screening cutoff): 13 s on 16 vCPUs (AMD EPYC).", "Our DFT code, DD-RSH-CAM single point (12 atoms, 40 k-points): 39 s on 16 vCPUs (AMD EPYC).", "Our DFT code, DD-RSH-CAM's screened stand-in single point with band energies (12 atoms, 40 k-points, bands at 5 k-points): 72 s on 16 vCPUs (AMD EPYC).", "Our DFT code, r²SCAN single point (12 atoms, 72 k-points): 15 s on 4 vCPUs (Intel Xeon).", "Our DFT code, HSE06 single point with band energies (12 atoms, 40 k-points, bands at 5 k-points): 63 s on 16 vCPUs (Intel Xeon).", "Our DFT code, r²SCAN single point with band energies (12 atoms, 126 k-points, bands at 4 k-points): 15 s on 4 vCPUs (Intel Xeon).", "Our DFT code, r²SCAN DFPT Γ-point phonons, permittivity and Born charges with their ground state (12 atoms, 72 k-points, further k-points of its own for the field's response): 29 s on 16 vCPUs (Intel Xeon).", "pydefect, finite-size charge corrections, 57 runs: 2 to 4 s each on 4 vCPUs, summing to 2.2 min.", "Its runs, timed or not, include those on the perfect crystal, and the semilocal search for the defect's structures."]}}